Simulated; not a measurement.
{"material": "amorphous Sb₁₅Se₈₅", "family": "infrared chalcogenide glasses", "design": {"base": "Se", "second": "Sb", "second_percent": 15, "third": null, "third_percent": 0, "fourth": null, "fourth_percent": 0}, "nominal_atomic_percent": {"Sb": 15.0, "Se": 85.0}, "method": "A learned potential (a NEP) made 4 melts of about 100 atoms at 1400 K. The DFT code then cooled them on r²SCAN+rVV10's own forces, from 1200 to 300 K at 14 K/ps under 0.3 GPa, at Γ, with large-core PAW datasets, a cutoff of 300 eV, a smearing of 0.15 eV, steps of 10 fs and a loose convergence of the electrons. It then relaxed the atoms and the volume at 0 K, with its usual datasets. The load was chosen to bring six trial glasses near their measured densities when a learned potential cooled them. So fast a quench leaves more disorder than a real glass has, and the composition may really crystallise or unmix. The DFT code calculated the cells in r²SCAN+rVV10 at Γ, without spin. A cell counts as relaxed if no force is over 0.15 eV/Å. A learned potential proposes how the ions follow a strain or a field, and directions in which it slides are pinned. That can leave one cell's modulus a fifth too high. The moduli are Voigt's averages, an upper bound. Neighbours are counted within 0.4 Å of the sum of their covalent radii but not across four-membered rings, and their means are over the atoms. The mean bond length averages each kind of bond's median. The formation energy is from the elements' crystals, in the same build and at the same cutoff but on their own k-meshes, with no correction. The electrons' responses are plain r²SCAN's. ε∞ and the Born charges are by perturbation theory, on a shifted 2×2×2 mesh. The spectrum is the DFT code's, of independent electrons on a 2×2×2 mesh, with the empty bands raised by HSE06's shift. Tauc's line is fitted where α is 100,000 to 400,000 per cm. The index is at 1550 nm, from that spectrum alone. The index leaves out the defects' absorption, below the Tauc gap or under 0.25 eV in r²SCAN. From that cut up to the foot of the range of Tauc's fit, or to 0.2 eV above the cut if that is higher, ε₂ is capped by a curve of Tauc's form, (1 − cut/E)², which is scaled to meet the spectrum there, so that ε₂ falls to zero with no step. That shape is a choice. The index's standard error holds the cut and the cap still. A nearly gapless cell's index can be a fifth from the others'. In plain r²SCAN the mean gap of the cells is 1.12 eV at Γ, but 1.04 eV on the spectrum's mesh, so a gap at Γ can overstate a cell's band gap.", "check_against_measurements": "None of these values has been checked against measurements.", "density_g_per_cm3": {"mean": 4.548, "standard_error": 0.029, "cells": 4}, "youngs_modulus_gpa": null, "refractive_index": {"mean": 2.784, "standard_error": 0.028, "cells": 4}, "static_dielectric_constant": {"mean": 11.519, "standard_error": 0.834, "cells": 4}, "tauc_gap_ev": {"mean": 1.522, "standard_error": 0.029, "cells": 4}, "mean_coordination": {"mean": 2.169, "standard_error": 0.014, "cells": 4}, "mean_bond_length_angstrom": {"mean": 2.467, "standard_error": 0.003, "cells": 4}, "formation_energy_ev_per_atom": {"mean": -0.011, "standard_error": 0.002, "cells": 4}, "reuss_lower_bound_on_youngs_modulus_gpa": null, "neighbours": {"Sb": {"Se": {"number": 3.067, "median_distance_angstrom": 2.615}}, "Se": {"Sb": {"number": 0.538, "median_distance_angstrom": 2.615}, "Se": {"number": 1.474, "median_distance_angstrom": 2.359}}}, "spectrum": {"note": "Near and below the gap it includes the defect states that so fast a quench leaves. There one cell's transition can dominate, and so coarse a mesh can exaggerate it.", "photon_energy_ev": [0.5, 1.0, 1.5, 2.0, 2.5, 3.0, 3.5, 4.0, 4.5], "epsilon_2": [0.0, 0.0, 0.11, 1.782, 5.546, 7.83, 9.359, 9.598, 9.083]}, "each_cells_hse06_gap_between_levels_at_gamma_ev": [1.584, 1.772, 1.393, 1.61], "hse06_shift_of_the_spectrum_ev": 0.522, "each_cells_refractive_index": [2.853, 2.717, 2.795, 2.769], "notes_on_the_results": {"why_null": "Values of youngs_modulus_gpa and reuss_lower_bound_on_youngs_modulus_gpa that aren't known to be sound are left out.", "remarks": ["HSE06's highest filled and lowest empty levels at Γ may be a defect's.", "HSE06's shift is how much further apart it puts the six levels on each side of the gap, on average, than r²SCAN does.", "Tauc's line is fitted to the cells' mean r²SCAN spectrum of independent electrons, raised by HSE06's shift, where α is 100,000 to 400,000 cm⁻¹.", "The cells that have a spectrum have a mean density of 4.548 g/cm³.", "The index depends on the place and the shape of its cut. With a linear ramp from 0.2 eV below the cut to 0.2 eV above it, in place of the cap, it would be 2.788."]}, "run_times": ["melt and quench on a learned NEP in LAMMPS, and an anneal on PET-MAD-S 1.6, of which only 4 hot melts are used here, 6 runs (97 to 104 atoms): 945 to 1,738 s each on 4 vCPUs (AMD EPYC, Intel Xeon).", "r²SCAN+rVV10 dynamics in the DFT code, for one of a quench's four stages, 16 runs (97 to 104 atoms): 159 to 269 s each on one H100.", "r²SCAN+rVV10 relaxation, 4 runs (97 to 104 atoms): 264 to 1,378 s each on 8 vCPUs (Intel Xeon).", "r²SCAN optical spectrum and HSE06 levels in the DFT code, 4 runs (97 to 104 atoms): 269 to 630 s each on 16 vCPUs (Intel Xeon).", "r²SCAN+rVV10 elastic constants in the DFT code, with the ions' moves proposed by the learned potential PET-MAD-S 1.6, 4 runs (97 to 104 atoms): 162 to 213 s each on 16 vCPUs (AMD EPYC, Intel Xeon).", "r²SCAN response to a field in the DFT code, 4 runs (97 to 104 atoms): 20 to 25 s each on one H100.", "r²SCAN+rVV10 force constants in the DFT code, along moves proposed by the learned potential PET-MAD-S 1.6, 4 runs (97 to 104 atoms): 125 to 261 s each on 16 vCPUs (AMD EPYC, Intel Xeon)."]}